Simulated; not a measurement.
{"formula": "CuAu2InO6", "space_group": "C2/c", "property": "Seebeck coefficient against doping and temperature", "of": {"carriers": "holes"}, "method": {"name": "Boltzmann equation at a constant relaxation time, on HSE06's bands with spin–orbit coupling, as our own script fitted them to its levels and r²SCAN's", "program": "The DFT code and BoltzTraP2 26.3.1", "known_error": "In our tests on 16 doped crystals with gaps under 1 eV in r²SCAN, it missed 66 measured coefficients by 20 μV/K in the median, and nine in ten by under 70."}, "notes": ["BoltzTraP2 interpolated the bands from 222 k-points that symmetry leaves distinct, and misses further points near the edges by about 1 meV.", "Each mass is that of one parabolic band with as many holes and the same conductivity or Seebeck coefficient.", "The values without an axis are for grains of all orientations side by side. In so low a symmetry the axes are the conductivity's principal ones, which are found anew at each doping and temperature.", "While one sign of carrier conducts, the coefficient depends on how the relaxation time changes with energy, and not on its length. The second set of values has scattering in proportion to the density of states, which in doped crystals missed measurements by more, nearly always falling short, and sometimes had the wrong sign.", "Doping only moves the Fermi level in the static crystal's bands, which is crude at 10²¹ per cm³. Phonon drag and polarons are left out, and whether the crystal can be so doped or so heated isn't calculated.", "The remaining notes are on the crystal's structure and ground state.", "r²SCAN binds monovalent Cu in oxides too weakly against divalent Cu and the metal, by about 0.1 eV for each Cu atom in our test against measurement. So it makes Cu₂O unstable against CuO and Cu, though the real one is stable.", "r²SCAN+rVV10 puts Cu's and Ag's filled d levels too high, so such a compound's gap is typically 0.8 to 1.5 eV too narrow, and can close."], "caution": "Some of these results are doubtful; see the notes after them.", "structure": {"cell": {"a": 11.459, "b": 6.509, "c": 7.006, "beta": 103.86}, "sites": [["Cu", "4e", 0, 0.1214, 0.25], ["Au", "8f", 0.247, 0.3656, 0.2444], ["In", "4e", 0, 0.6305, 0.25], ["O", "8f", 0.069, 0.3309, 0.1358], ["O", "8f", 0.079, 0.0884, 0.6492], ["O", "8f", 0.195, 0.3876, 0.8587]], "relaxed_in": "r²SCAN+rVV10", "starting_structure": "a calculated one from the Alexandria database"}, "values": {"net_doping_per_cm3": [1e+18, 1e+19, 1e+20, 1e+21], "seebeck_coefficient_microvolt_per_K": {"300 K": [734, 536, 338, 146], "600 K": [789, 591, 392, 193], "900 K": [816, 619, 420, 221]}, "seebeck_coefficient_with_scattering_by_density_of_states_microvolt_per_K": {"300 K": [715, 517, 320, 135], "600 K": [779, 581, 383, 186], "900 K": [805, 608, 410, 210]}, "seebeck_coefficient_by_axis_microvolt_per_K": {"best conducting": {"300 K": [744, 546, 348, 159], "600 K": [796, 598, 399, 198], "900 K": [812, 615, 416, 214]}, "second": {"300 K": [733, 535, 337, 145], "600 K": [785, 586, 388, 187], "900 K": [812, 614, 415, 216]}, "third": {"300 K": [716, 518, 319, 115], "600 K": [779, 580, 382, 191], "900 K": [837, 640, 442, 252]}}, "conductivity_over_relaxation_time_1e18_per_ohm_m_s": {"300 K": [0.0061, 0.061, 0.61, 5.9], "600 K": [0.0055, 0.055, 0.55, 5.3], "900 K": [0.0048, 0.048, 0.48, 4.6]}, "conductivity_over_relaxation_time_by_axis_1e18_per_ohm_m_s": {"best conducting": {"300 K": [0.0075, 0.075, 0.75, 7.6], "600 K": [0.0073, 0.073, 0.73, 7.3], "900 K": [0.0066, 0.065, 0.65, 6.3]}, "second": {"300 K": [0.0073, 0.073, 0.72, 7.1], "600 K": [0.0064, 0.064, 0.64, 6.2], "900 K": [0.0055, 0.055, 0.55, 5.3]}, "third": {"300 K": [0.0035, 0.035, 0.35, 3.0], "600 K": [0.0027, 0.027, 0.27, 2.4], "900 K": [0.0024, 0.024, 0.24, 2.3]}}, "undoped_seebeck_coefficient_microvolt_per_K": {"900 K": -448}, "undoped_seebeck_coefficient_with_scattering_by_density_of_states_microvolt_per_K": {"900 K": -728}, "undoped_seebeck_coefficient_by_axis_microvolt_per_K": {"best conducting": {"900 K": -544}, "second": {"900 K": -734}, "third": {"900 K": 609}}, "undoped_conductivity_over_relaxation_time_1e18_per_ohm_m_s": {"900 K": 0.0002}, "undoped_conductivity_over_relaxation_time_by_axis_1e18_per_ohm_m_s": {"best conducting": {"900 K": 0.0003}, "second": {"900 K": 0.0002}, "third": {"900 K": 8.2e-05}}, "undoped_carriers_of_each_sign_per_cm3": {"900 K": 1.2e+16}, "fermi_level_below_the_valence_band_top_eV": {"300 K": [-0.16, -0.11, -0.04, 0.03], "600 K": [-0.37, -0.25, -0.13, 0.0], "900 K": [-0.6, -0.42, -0.24, -0.04]}, "conductivity_mass_in_electron_masses": {"300 K": [4.6, 4.6, 4.7, 4.8], "600 K": [5.1, 5.1, 5.2, 5.3], "900 K": [5.8, 5.8, 5.8, 6.1]}, "seebeck_mass_in_electron_masses": {"300 K": [6.5, 6.5, 6.4, 5.9], "600 K": [4.9, 4.9, 4.9, 4.5], "900 K": [4.1, 4.1, 4.1, 3.8]}, "highest_power_factor_over_relaxation_time_1e10_W_per_m_K2_s": {"300 K": 13, "600 K": 20, "900 K": 23}, "doping_at_that_power_factor_per_cm3": {"300 K": 8e+20, "600 K": 1e+21, "900 K": 1e+21}, "seebeck_coefficient_at_that_power_factor_microvolt_per_K": {"300 K": 164, "600 K": 193, "900 K": 221}, "gap_of_these_bands_eV": 1.81}, "ground_state": {"method": "r²SCAN+rVV10", "program": "dft", "energy_above_hull_meV_per_atom": 44, "magnetic_order": "none"}, "notes_on_the_results": {"notes": ["The bands are r²SCAN's, corrected by a fit to HSE06's own levels at 50 k-points. Near the edges the fit misses a point that is left out of it by about 7 meV, on average.", "The bands have a gap of 1.81 eV, against a gap of 0.72 eV in r²SCAN with spin–orbit coupling.", "Within 0.3 eV of their top, the valence bands have maxima at a point near k = (0.11, 0.17, 0.15) (one valley) and at a point near k = (0, 0, 0.32) (2 valleys, 0.23 eV lower). Here k is in the reciprocal axes of the conventional cell. Valleys with a barrier of under 15 meV between them count as one.", "The undoped values hang on the gap, and the coefficient above all on the assumption that electrons and holes have the same relaxation time. At 900 K they hold only for a perfect crystal, since a real one's defects can outnumber so few carriers. At 900 K the coefficient can be tens of μV/K off, since the sums count no state over 18 kT from the Fermi level. At 300 and 600 K the gap is too wide for the sums to give them.", "The highest power factor is sought among the dopings of 10¹⁷ to 10²¹ per cm³ that give the coefficient the carriers' own sign, and leave the Fermi level within 0.5 eV of the gap. At 600 and 900 K it is still rising at one of those limits."]}, "run_times": {"this_property": ["r²SCAN single point (20 atoms, 48 k-points): 14 s on 4 vCPUs (AMD EPYC).", "r²SCAN single point (20 atoms, 180 k-points): 15 s on 16 vCPUs (AMD EPYC).", "r²SCAN single point with band energies, 3 runs (20 atoms, 96 k-points): from 10 s (bands at 15 k-points) to 18 s (bands at 150 k-points) on 16 vCPUs (AMD EPYC), summing to 43 s.", "r²SCAN+SOC single point with band energies, 6 runs (20 atoms, 72 k-points): from 34 s (bands at 8 k-points) to 80 s (bands at 36 k-points) on 16 vCPUs (Intel Xeon), summing to 6.1 min.", "Gaussian-process model of a hybrid's correction to the bands, 4 runs: 2 to 3 s each on 4 vCPUs (AMD EPYC), summing to 9 s.", "HSE06+SOC single point with band energies, 6 runs (20 atoms, 18 k-points, light settings): from 1.7 min (bands at 6 k-points) to 2.6 min (bands at 9 k-points) on 32 vCPUs (Intel Xeon), summing to 12 min.", "BoltzTraP2, band interpolation and Boltzmann transport (20 atoms, 11 bands, 222 irreducible k-points): 6 s on 4 vCPUs (AMD EPYC).", "BoltzTraP2, band interpolation and search for valleys (20 atoms, 11 bands, 222 irreducible k-points): 2 s on 4 vCPUs (AMD EPYC).", "Together these used 8.4 vCPU-hours."]}}